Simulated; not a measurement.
{"series": "Loss of SMe from Zr(SMe)Z3 as a radical, in the gas", "what_changes": "the ligand Z, which stays", "about": "These values are gathered from the members' own records, and the series may have further members that aren't given here. A pair of members is compared in the methods that have both. The methods disagree on it if two put it in opposite orders, each by more than any stated margin, and it's otherwise too close to tell if one is within that margin. Signs are counted likewise. A percentage is null where the mean size is within the margin. Agreement between methods doesn't show that they're right.", "quantities": [{"quantity": "the reaction's enthalpy at 298 K, in kJ/mol", "methods_and_checks": ["Single points, in Gaussian bases, on PBE0-D3(BJ) structures, with shared vibrational and spin–orbit terms. CCSD(T) is in a triple-zeta basis, with MP2's correction to quadruple zeta. A member may never have been made. The check that follows covers only the members that are marked as within it. On 30 measured transition metals' bond enthalpies (nearly all to F, Cl or methyl, and none of them to Zr or Hf), ωB97M-V is off by a mean of 18 kJ/mol (4.8%), and passes the marks that were set beforehand."], "members": [{"member": "ZrCl3(SMe) (Z = Cl)", "ωB97M-V": 340.4, "PBE0-D3(BJ)": 342.1, "r²SCAN-D4": 343.7, "ωB97M(2)": 346.4, "CCSD(T)": 345.8}, {"member": "Zr(NMe2)3(SMe) (Z = NMe2, dimethylamido)", "ωB97M-V": 372.7, "PBE0-D3(BJ)": 363.2, "r²SCAN-D4": 359.4, "ωB97M(2)": 374.1, "CCSD(T)": 371.3}, {"member": "Zr(OMe)3(SMe) (Z = OMe, methoxo)", "ωB97M-V": 350.2, "PBE0-D3(BJ)": 343.9, "r²SCAN-D4": 341.7, "ωB97M(2)": 350.6, "CCSD(T)": 350.3}, {"member": "Zr(SMe)4 (Z = SMe, methanethiolato)", "ωB97M-V": 352.3, "PBE0-D3(BJ)": 351.6, "r²SCAN-D4": 347.8, "ωB97M(2)": 359.3, "CCSD(T)": 356.2}], "agreement": {"margin": 4.0, "all methods": {"on_each_member's_sign": {"agree": 4, "disagree": 0}, "on_each_pair's_order": {"agree": 4, "disagree": 0, "too_close_to_tell": 2}}, "PBE0-D3(BJ) against ωB97M-V": {"on_each_member's_sign": {"agree": 4, "disagree": 0}, "on_each_pair's_order": {"agree": 4, "disagree": 0, "too_close_to_tell": 2}, "mean_difference": -3.7, "mean_absolute_difference_as_percent_of_the_mean_size": 1.3, "mean_absolute_difference_in_changes_between_members_as_percent_of_their_mean_size": 39.6}, "r²SCAN-D4 against ωB97M-V": {"on_each_member's_sign": {"agree": 4, "disagree": 0}, "on_each_pair's_order": {"agree": 4, "disagree": 0, "too_close_to_tell": 2}, "mean_difference": -5.75, "mean_absolute_difference_as_percent_of_the_mean_size": 2.1, "mean_absolute_difference_in_changes_between_members_as_percent_of_their_mean_size": 54.3}, "ωB97M(2) against ωB97M-V": {"on_each_member's_sign": {"agree": 4, "disagree": 0}, "on_each_pair's_order": {"agree": 5, "disagree": 0, "too_close_to_tell": 1}, "mean_difference": 3.7, "mean_absolute_difference_as_percent_of_the_mean_size": 1.0, "mean_absolute_difference_in_changes_between_members_as_percent_of_their_mean_size": 24.6}, "CCSD(T) against ωB97M-V": {"on_each_member's_sign": {"agree": 4, "disagree": 0}, "on_each_pair's_order": {"agree": 5, "disagree": 0, "too_close_to_tell": 1}, "mean_difference": 2.0, "mean_absolute_difference_as_percent_of_the_mean_size": 0.8, "mean_absolute_difference_in_changes_between_members_as_percent_of_their_mean_size": 24.4}}}, {"quantity": "the length of the bond that breaks, in Å", "methods_and_checks": ["Relaxed in PBE0-D3(BJ), in the DFT code. On 33 measured gas-phase bond lengths, PBE0-D3(BJ) is off by a mean of 0.009 Å (0.5%), and passes the marks that were set beforehand."], "members": [{"member": "ZrCl3(SMe) (Z = Cl)", "PBE0-D3(BJ)": 2.38}, {"member": "Zr(NMe2)3(SMe) (Z = NMe2, dimethylamido)", "PBE0-D3(BJ)": 2.493}, {"member": "Zr(OMe)3(SMe) (Z = OMe, methoxo)", "PBE0-D3(BJ)": 2.464}, {"member": "Zr(SMe)4 (Z = SMe, methanethiolato)", "PBE0-D3(BJ)": 2.428}]}]}